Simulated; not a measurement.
{"material": "amorphous As₁₈Te₅₂S₃₀", "family": "selector and phase-change alloys", "design": {"base": "Te", "second": "As", "second_percent": 18, "third": "S", "third_percent": 30, "fourth": null, "fourth_percent": 0}, "nominal_atomic_percent": {"As": 18.0, "S": 30.0, "Te": 52.0}, "method": "One cell of this glass, which learned potentials quenched from the melt and DFT then relaxed. One cell's values scatter about the glass's. The melts were cooled under a load, which was chosen to bring six trial glasses near their measured densities. So fast a quench leaves more disorder than a real glass has, and the composition may really crystallise or unmix. VASP then calculated the cells in r²SCAN+rVV10 at one k-point, without spin. A cell counts as relaxed if no force is over 0.15 eV/Å. A learned potential proposes how the ions follow a strain or a field, and directions in which it slides are pinned. That can leave one cell's modulus a fifth too high. The moduli are Voigt's averages, an upper bound. Neighbours are counted within 0.4 Å of the sum of their covalent radii but not across four-membered rings, and their means are over the atoms. The mean bond length averages each kind of bond's median. The formation energy is from the elements' crystals and molecules, whose runs had their own cutoff and k-meshes, with no correction. The electrons' responses are plain r²SCAN's. The spectrum is of independent electrons on a finer mesh, with the empty bands raised by HSE06's shift. Tauc's line is fitted where α is 100,000 to 400,000 per cm. The index is at 1550 nm, from that spectrum alone. The index leaves out the defects' absorption, below the Tauc gap or under 0.25 eV in r²SCAN. A nearly gapless cell's index can be a fifth from the others'.", "check_against_measurements": {"summary": "Against measurements on chalcogenide films and glasses, this method's mean error, and its root-mean-square error in a change, were: density 3% low and 4% (32 cases, and 1 with no value); Young's modulus 14% low and 20% (32 cases); index 7% high and 11% (18 cases); dielectric constant κ 4% high and 24% (8 cases, and 2 with no value); Tauc gap 22% low and 29% (27 cases). Over amorphous materials of all sorts, they were 1% high and 2% for 50 bond lengths, and 1% high and 13% for 53 coordination numbers. Between like materials the Tauc gap did no better than predicting no change. There were too few cases to judge dielectric constant κ. No formation energy or thermal conductivity was compared.", "properties": {"density": {"bar": "met", "least_change_taken_as_resolved": "10%"}, "Young's modulus": {"bar": "missed, with an error in a change of 20%, against a bar of 13% and 44% for predicting no change", "least_change_taken_as_resolved": "22%"}, "refractive index": {"bar": "missed, with an error in a change of 11%, against a bar of 3.5% and 22% for predicting no change", "least_change_taken_as_resolved": "13%"}, "mean bond length": {"bar": "missed, with an error in a change of 2.7% among films, against a bar of 2% and 22% for predicting no change", "least_change_taken_as_resolved": "4%"}, "mean coordination number": {"bar": "missed, with an error in a change of 13% (15% among films), against a bar of 10% and 69% for predicting no change", "least_change_taken_as_resolved": "17%"}}, "failed": {"Tauc gap, between like materials": "an error in a change of 29%, against a bar of 9% and 24% for predicting no change"}}, "atoms_in_the_cell": {"As": 18, "S": 30, "Te": 52}, "density_g_per_cm3": 4.735, "youngs_modulus_gpa": 17.671, "mean_coordination": 2.28, "mean_bond_length_angstrom": 2.566, "formation_energy_ev_per_atom": 0.058, "bulk_modulus_gpa": 15.537, "shear_modulus_gpa": 6.742, "failures": [], "structure_from_the_learned_potential": {"cubic_cell_side_angstrom": 14.495, "positions_angstrom": {"As": [[7.45, 4.504, 8.206], [13.371, 0.769, 11.106], [4.434, 5.454, 10.033], [6.213, 11.888, 7.055], [5.505, 12.023, 11.474], [4.824, 8.051, 11.632], [9.296, 3.732, 10.697], [2.512, 0.982, 1.005], [0.115, 2.979, 13.101], [8.322, 13.708, 12.319], [8.268, 3.278, 4.978], [3.907, 12.515, 14.171], [3.677, 14.075, 6.962], [8.175, 9.185, 7.198], [13.081, 0.51, 7.619], [9.873, 14.177, 9.217], [14.23, 9.169, 13.082], [8.152, 9.706, 13.987]], "S": [[10.32, 3.017, 4.254], [10.45, 9.785, 14.193], [3.922, 8.812, 13.57], [8.735, 2.955, 7.206], [8.068, 10.002, 11.762], [7.137, 3.26, 10.081], [0.783, 7.232, 12.776], [0.814, 0.926, 12.344], [6.639, 13.923, 10.842], [3.096, 7.267, 10.283], [4.567, 12.494, 5.58], [9.651, 0.694, 11.239], [9.301, 5.579, 9.206], [6.805, 10.239, 5.669], [13.848, 2.009, 0.554], [11.367, 1.369, 8.807], [6.064, 11.994, 13.732], [11.104, 12.567, 10.167], [7.655, 7.525, 14.068], [2.736, 1.274, 3.239], [1.53, 13.823, 6.104], [0.164, 0.884, 9.196], [4.533, 0.042, 0.602], [5.367, 5.876, 12.044], [3.416, 12.985, 8.846], [3.527, 13.013, 12.01], [8.51, 10.912, 8.52], [12.839, 2.918, 11.656], [8.792, 4.657, 12.63], [1.361, 10.171, 11.741]], "Te": [[4.494, 10.474, 8.714], [4.93, 3.174, 6.633], [14.312, 5.861, 0.199], [2.828, 9.796, 5.776], [14.182, 11.321, 8.109], [0.502, 12.802, 0.184], [8.296, 5.969, 5.095], [11.055, 5.552, 4.248], [10.536, 14.394, 3.049], [12.653, 12.423, 13.406], [12.126, 7.746, 0.46], [8.491, 7.793, 10.581], [12.855, 3.768, 1.992], [7.934, 7.088, 2.028], [10.624, 4.252, 0.026], [6.954, 0.284, 3.389], [14.239, 8.166, 9.061], [1.713, 4.419, 4.266], [3.249, 3.431, 0.166], [1.187, 10.299, 1.203], [6.274, 12.244, 2.451], [13.359, 14.208, 3.32], [11.255, 11.004, 8.258], [1.984, 7.4, 6.94], [13.272, 11.772, 4.706], [10.471, 1.441, 0.086], [1.915, 13.501, 3.774], [1.954, 7.194, 2.194], [7.447, 4.398, 1.642], [13.449, 2.82, 6.245], [7.781, 1.023, 14.232], [8.53, 10.809, 2.918], [13.225, 9.552, 2.502], [12.245, 4.598, 8.0], [5.24, 5.624, 5.339], [0.327, 12.058, 10.707], [12.432, 8.751, 6.329], [4.378, 2.297, 12.42], [4.079, 8.643, 3.579], [10.798, 8.527, 4.109], [10.445, 12.009, 1.082], [12.333, 9.127, 11.039], [7.89, 14.278, 5.891], [14.182, 5.448, 9.755], [0.031, 6.543, 5.187], [4.288, 6.996, 0.685], [4.861, 4.411, 2.76], [2.732, 3.425, 10.566], [6.06, 8.039, 8.356], [10.865, 6.935, 11.887], [2.01, 3.188, 6.744], [10.464, 12.952, 5.498]]}}, "structure_relaxed_by_dft": {"cubic_cell_side_angstrom": 14.639, "positions_angstrom": {"As": [[7.585, 4.485, 8.147], [13.621, 0.932, 11.21], [4.487, 5.486, 10.31], [6.295, 11.991, 7.075], [5.363, 12.284, 11.376], [5.022, 8.024, 11.979], [9.328, 3.67, 10.715], [2.559, 0.912, 0.975], [0.339, 3.021, 13.248], [8.254, 13.84, 12.332], [8.429, 3.345, 4.857], [3.963, 12.588, 14.251], [3.747, 14.005, 7.258], [8.228, 9.292, 7.28], [13.163, 0.745, 7.75], [10.024, 14.48, 9.367], [14.582, 9.243, 13.141], [8.266, 9.748, 14.107]], "S": [[10.484, 3.107, 4.118], [10.578, 10.152, 14.17], [4.143, 8.851, 13.927], [8.98, 3.057, 7.068], [8.22, 10.146, 11.883], [7.246, 3.12, 9.94], [0.843, 7.274, 12.937], [0.908, 0.914, 12.477], [6.614, 14.145, 10.81], [3.253, 7.376, 10.624], [4.494, 12.509, 5.677], [9.639, 0.761, 11.415], [9.291, 5.586, 9.341], [6.927, 10.343, 5.695], [14.069, 1.987, 0.459], [11.555, 1.544, 9.121], [6.07, 12.048, 13.548], [11.182, 12.786, 10.265], [8.059, 7.519, 14.046], [2.788, 1.354, 3.191], [1.648, 14.288, 6.24], [0.213, 0.953, 9.279], [4.573, 14.575, 0.621], [5.4, 5.801, 12.377], [3.168, 12.71, 8.939], [3.456, 13.23, 12.141], [8.47, 11.004, 8.645], [13.213, 3.113, 11.733], [8.581, 4.381, 12.69], [1.529, 10.36, 11.842]], "Te": [[4.389, 10.208, 8.518], [4.95, 3.208, 6.686], [14.213, 5.807, 0.148], [2.942, 9.879, 6.112], [14.082, 11.796, 7.842], [0.626, 12.751, 0.369], [8.482, 6.039, 5.019], [11.223, 5.643, 4.219], [10.607, 14.628, 3.386], [13.154, 12.459, 13.301], [11.942, 8.215, 0.287], [8.562, 7.948, 10.741], [12.929, 3.715, 1.791], [8.009, 7.094, 1.904], [10.486, 4.22, 14.324], [6.842, 0.095, 3.506], [14.555, 8.336, 9.202], [1.677, 4.413, 4.367], [3.362, 3.335, 0.123], [1.085, 10.062, 1.04], [6.297, 12.188, 2.513], [13.444, 0.029, 3.698], [11.344, 11.173, 8.354], [2.075, 7.388, 7.164], [13.361, 12.05, 4.93], [10.398, 1.434, 0.203], [1.869, 13.821, 3.947], [1.621, 6.856, 1.959], [7.594, 4.405, 1.527], [13.558, 3.109, 6.501], [7.779, 0.835, 14.454], [8.748, 11.045, 2.993], [13.229, 9.372, 2.457], [12.33, 4.821, 8.287], [5.338, 5.594, 5.288], [0.193, 12.194, 11.029], [12.707, 9.186, 6.313], [4.527, 2.348, 12.484], [4.065, 8.501, 3.372], [10.87, 8.604, 4.316], [10.593, 12.404, 1.465], [12.435, 9.321, 10.961], [7.734, 14.304, 6.053], [14.279, 5.702, 10.03], [0.201, 6.605, 5.274], [4.334, 7.052, 0.959], [5.019, 4.337, 2.774], [2.769, 3.434, 10.701], [6.162, 7.945, 8.345], [11.059, 7.095, 11.794], [2.053, 3.329, 6.935], [10.481, 13.073, 5.792]]}}, "run_times": ["melt and quench on a learned NEP in LAMMPS, and an anneal on PET-MAD-S 1.6, 6 runs (100 atoms): 1,055 to 2,046 s each on 4 vCPUs (AMD EPYC).", "r²SCAN+rVV10 relaxation in VASP, 6 runs (100 atoms): 1,431 to 3,346 s each on 16 vCPUs (AMD EPYC, Intel Xeon).", "r²SCAN response to a field in VASP (100 atoms): 3,737 s on 16 vCPUs (AMD EPYC).", "r²SCAN+rVV10 force constants in VASP (100 atoms): 1,240 s on 16 vCPUs (AMD EPYC).", "r²SCAN+rVV10 elastic constants in VASP, 6 runs (100 atoms): 972 to 2,366 s each on 16 vCPUs (AMD EPYC, Intel Xeon).", "HSE06 levels in VASP, 4 runs (100 atoms): 172 to 319 s each on 16 vCPUs (AMD EPYC, Intel Xeon).", "r²SCAN optical spectrum in VASP, 4 runs (100 atoms): 585 to 791 s each on 16 vCPUs (AMD EPYC, Intel Xeon).", "r²SCAN response to a field in VASP, with no result, 3 runs: 151 to 9,013 s each on 16 vCPUs (AMD EPYC, Intel Xeon)."]}